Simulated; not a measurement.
{"formula": "Mg2Cd3TeS4", "space_group": "I-4m2", "property": "Raman spectrum", "method": {"name": "harmonic modes at Γ, from force constants by displacements in r²SCAN+rVV10, and Born charges and Raman tensors by perturbation theory in r²SCAN, with Placzek's formula for a powder's areas at 532 nm and 300 K, off resonance", "program": "The DFT code, with our own scripts for the modes, their symmetries and their areas", "known_error": "In our tests on 40 insulators, half of 110 measured Raman lines were met within 1.4%, and nine in ten within 7%; the line of largest area was the one that is measured strongest in 8 of 10 crystals (whose spectra we took from memory), and no efficiency was set against a measured one."}, "notes": ["Strongest means of largest area. Widths aren't calculated, and a narrow line may stand taller.", "Only a few kinds of bond are examined in naming a mode's motion, so it may also stretch others.", "The values leave out spin–orbit coupling.", "The remaining notes are on the crystal's structure and ground state.", "The gap in r²SCAN+rVV10 is typically 20 to 30% too narrow, by our tests."], "caution": "Some of these results are doubtful; see the notes after them.", "values": {"lines_allowed_by_symmetry": 18, "strongest_line_cm-1": 106, "strongest_line_percent_of_area": 41, "strongest_line_efficiency_1e-9_per_cm_per_sr": 260, "total_efficiency_1e-9_per_cm_per_sr": 630, "lines": [{"frequency_cm-1": 30, "symmetry": "E", "area_percent_of_strongest": null, "kinetic_energy_and_motion": "Cd 65%, Te 24%"}, {"frequency_cm-1": 46, "symmetry": "E", "area_percent_of_strongest": null, "kinetic_energy_and_motion": "Cd 78%, S 16%"}, {"frequency_cm-1": 73, "symmetry": "B2", "area_percent_of_strongest": 2, "kinetic_energy_and_motion": "Cd 67%, Te 16%"}, {"frequency_cm-1": 91, "symmetry": "E", "area_percent_of_strongest": 62, "kinetic_energy_and_motion": "S 42%, Mg 36%, Cd 22%"}, {"frequency_cm-1": 93, "symmetry": "E", "area_percent_of_strongest": 22, "kinetic_energy_and_motion": "S 50%, Mg 43%"}, {"frequency_cm-1": 106, "symmetry": "A1", "area_percent_of_strongest": 100, "kinetic_energy_and_motion": "Cd 67%, S 23%"}, {"frequency_cm-1": 149, "symmetry": "E", "area_percent_of_strongest": 3, "kinetic_energy_and_motion": "Te 52%, Cd 48%"}, {"frequency_cm-1": 168, "symmetry": "B2", "area_percent_of_strongest": 10, "kinetic_energy_and_motion": "Te 61%, Cd 26%"}, {"frequency_cm-1": 184, "symmetry": "A1", "area_percent_of_strongest": 14, "kinetic_energy_and_motion": "S 41%, Mg 33%, Cd 27%"}, {"frequency_cm-1": 186, "symmetry": "B2", "area_percent_of_strongest": 4, "kinetic_energy_and_motion": "S 41%, Cd 41%, Mg 16%; stretches Cd–S"}, {"frequency_cm-1": 250, "symmetry": "E", "area_percent_of_strongest": 3, "kinetic_energy_and_motion": "S 86%; stretches Cd–S"}, {"frequency_cm-1": 259, "symmetry": "E", "area_percent_of_strongest": 3, "kinetic_energy_and_motion": "S 84%; stretches Cd–S"}, {"frequency_cm-1": 275, "symmetry": "A1", "area_percent_of_strongest": 11, "kinetic_energy_and_motion": "S 95%; stretches Cd–S"}, {"frequency_cm-1": 278, "symmetry": "B2", "area_percent_of_strongest": "<1", "kinetic_energy_and_motion": "S 87%; stretches Cd–S"}, {"frequency_cm-1": 314, "symmetry": "B2", "area_percent_of_strongest": 1, "kinetic_energy_and_motion": "Mg 69%, S 30%; stretches Mg–S"}, {"frequency_cm-1": 340, "symmetry": "E", "area_percent_of_strongest": "<1", "kinetic_energy_and_motion": "Mg 54%, S 46%; stretches Mg–S"}, {"frequency_cm-1": 344, "symmetry": "E", "area_percent_of_strongest": "<1", "kinetic_energy_and_motion": "Mg 53%, S 47%; stretches Mg–S"}, {"frequency_cm-1": 365, "symmetry": "A1", "area_percent_of_strongest": 6, "kinetic_energy_and_motion": "Mg 58%, S 41%; stretches Mg–S"}], "optical_modes_by_where_symmetry_allows_them": {"Raman": "4A1", "Raman and infrared": "5B2 + 9E"}, "mean_electronic_permittivity": 5.18}, "structure": {"cell": {"a": 4.211, "c": 28.906}, "sites": [["Mg", "4e", 0, 0, 0.4066], ["Cd", "2a", 0, 0, 0], ["Cd", "4e", 0, 0, 0.1875], ["Te", "2c", 0, 0.5, 0.25], ["S", "4f", 0, 0.5, 0.0495], ["S", "4f", 0, 0.5, 0.6375]], "relaxed_in": "r²SCAN+rVV10", "starting_structure": "a calculated one, made by putting other elements into a structure from the Materials Project or the Crystallography Open Database and relaxing it with the learned potential PET-OMat"}, "ground_state": {"method": "r²SCAN+rVV10", "program": "dft", "energy_above_hull_meV_per_atom": 51, "magnetic_order": "none"}, "notes_on_the_results": {"notes": ["Its lines under 50 cm⁻¹ aren't counted among the strongest, in the shares or in the efficiencies. They lie close to the laser's own line, and their areas go nearly as the inverse square of an unsure frequency. As calculated, and in percent of the strongest line above 50 cm⁻¹, those areas are 29 at 30 and 3 at 46 cm⁻¹.", "In the vibration at 106 cm⁻¹, with the largest move of an atom taken as 0.1 Å, the first-order changes of length include +0.01 to +0.02 Å for Mg–S (2.46 Å long), 0.00 to +0.02 Å for Cd–S (2.55 Å long) and −0.06 Å for Cd–Te (2.77 Å long).", "For the three strongest lines above 50 cm⁻¹, the sites with at least 15% of the kinetic energy are: Cd2 (67%) and S2 (20%) in the A1 line at 106 cm⁻¹; Mg (36%), S2 (34%) and Cd1 (17%) in the E line at 91 cm⁻¹; Mg (43%) and S1 (38%) in the E line at 93 cm⁻¹. An element's sites are numbered in the structure's order.", "With a least direct gap of only 1.47 eV in r²SCAN+rVV10, the Raman strengths are rough, and in our test a gap of 1.2 eV gave ZnO the wrong strongest line. They grow fast as a gap narrows, so any error in the gap shows in them, and a laser of 2.33 eV that is near the real gap, or above it, gives other strengths, by resonance.", "Polar modes are given at their transverse frequencies, with only the Raman area that is scattered within about 15 cm⁻¹ of those. Their longitudinal and oblique waves scatter at other frequencies, up to 377 cm⁻¹, and are left out of the lines, the total and the shares.", "A separate calculation of its harmonic spectrum, by frozen waves, found no imaginary mode at its own wavevectors."]}, "run_times": {"this_property": ["r²SCAN+rVV10 finite-difference Γ-point phonons with their ground state (10 atoms, 128 k-points): 91 s on 16 vCPUs (AMD EPYC).", "r²SCAN DFPT permittivity and Born charges with their ground state (10 atoms, 128 k-points, further k-points of its own for the field's response): 3.4 min on 4 vCPUs (Intel Xeon Platinum 8488C).", "r²SCAN DFPT Raman tensors and χ⁽²⁾ with their ground state (10 atoms, 49 k-points, 648-point k-mesh for the density and further k-points of its own for the field's response): 7.0 min on 16 vCPUs (AMD EPYC).", "Together these used 2.5 vCPU-hours."]}}